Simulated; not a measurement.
{"formula": "HfS3", "space_group": "Cmcm", "property": "point defect", "of": {"defect": "Cl on S's site", "site": ["S", "4c", 0, 0.7239, 0.25]}, "method": {"name": "r²SCAN+rVV10 supercell at one k-point, searched from several starting structures in PBEsol, corrected for its size, and set against HSE06's band edges", "program": "VASP 6.6.1, with our DFT code for the band edges and the permittivity, and pydefect 0.10.1 for the correction"}, "notes": ["Charges from +1 to −3 were calculated, in a supercell of 48 atoms whose images lie 10.1 Å apart. There, at one mean-value k-point, away from Γ, VASP relaxed 20 defect structures with PBEsol, and then, with r²SCAN+rVV10, the best at each charge that the defect held. A relaxation stops, often at its first step in the second functional, once it is predicted to gain under 4 meV more in the first or 8 meV in the second, and that gain is counted. One that runs out of steps may have up to 50 meV left. The size correction (after Kumagai and Oba) uses a static permittivity of 5.5 to 14.3 by axis. Of two sites it is on the one that is lowest at a charge of +1, by 0.95 eV in PBEsol. Its other charges were started only there, and on another site its levels may differ.", "The remaining notes are on the crystal's structure and ground state.", "The gap in r²SCAN+rVV10 is typically 20 to 30% too narrow, by our tests."], "caution": "Some of these results are doubtful; see the notes after them.", "values": {"host_band_gap_eV": 1.79, "stable_charges": [1, -1, -3], "transition_levels": [{"charges": "+1/-1", "above_valence_band_eV": 1.31, "below_conduction_band_eV": 0.48}, {"charges": "-1/-3", "above_valence_band_eV": 1.74, "below_conduction_band_eV": 0.05}], "formation_energy_with_fermi_level_at_valence_band_top_eV": {"+1": -0.1, "0": 1.52, "-1": 2.52, "-2": 4.58, "-3": 6.0}, "formation_energy_with_fermi_level_in_mid_gap_eV": 0.8, "growth_for_these_energies": {"favours_the_defect": "most", "chemical_potentials_from_elements_at_0_K_eV": {"Cl": -1.42, "S": -0.12}, "in_equilibrium_with": ["solid HfS₂ from the Materials Project", "solid HfCl₄ from the Materials Project"]}}, "structure": {"cell": {"a": 5.1, "b": 18.193, "c": 3.596}, "sites": [["Hf", "4c", 0, 0.1742, 0.25], ["S", "4c", 0, 0.7239, 0.25], ["S", "8g", 0.2042, 0.9111, 0.25]], "relaxed_in": "r²SCAN+rVV10", "starting_structure": "a calculated one from the Alexandria database"}, "ground_state": {"method": "r²SCAN+rVV10", "program": "our DFT code", "energy_above_hull_meV_per_atom": 8, "magnetic_order": "none"}, "notes_on_the_results": {"notes": ["Aligned by the mean electrostatic potential, HSE06's valence-band top lies 0.35 eV below r²SCAN+rVV10's, and its conduction-band bottom 0.20 eV above r²SCAN+rVV10's, whose gap is 1.25 eV with the supercell's settings. These values leave out spin–orbit coupling, which hardly changes the ground state's gap. Unless it is said below, a deep level stays put while those edges move, so its depth changes by that edge's shift.", "The level (+1/−1) takes more than one electron at once (negative U), and there the charge 0 lies 0.31 eV higher. The level (−1/−3) takes more than one electron at once (negative U), and there the charge −2 lies 0.31 eV higher.", "At a charge of +1, it has 4 Hf at 2.66 to 2.81 Å and 1 S at 3.24 Å, where S had 4 Hf at 2.58 to 2.71 Å and 1 S at 3.26 Å. At a charge of −1, it has 4 Hf at 2.69 to 2.83 Å and 4 S at 3.22 to 3.25 Å, where S had 4 Hf at 2.58 to 2.71 Å and 4 S at 3.26 Å. At a charge of −3, it has 4 Hf at 2.63 to 2.90 Å and 2 S at 3.17 to 3.20 Å, where S had 4 Hf at 2.58 to 2.71 Å and 2 S at 3.26 Å.", "At a charge of −1 the defect can capture a hole from the valence-band top, which frees 1.00 eV. Its luminescence isn't settled, since with the atoms held the charge of 0 didn't stay on the defect, so these numbers are only for information. The atoms then move, by 3.2 amu^½ Å in mass-weighted distance, and give 0.53 eV to phonons, so the emission peaks at 0.47 eV. Of that relaxation, 0.02 eV is the correction for the cell's size, mostly for the ions' polarisation beyond it. The motion and its forces are only those within the cell. By the forces that set off that motion, the phonons' mean energy is 25 meV, and so the Huang–Rhys factor is 21. That makes the band 0.27 eV wide at half its height in the cold, and 0.41 eV at 300 K. The two states' parabolas cross 0.10 eV up, which is the classical barrier to capture without light. Any error in HSE06's gap passes into these energies. This capture is at the level (0/−1), 1.00 eV above the valence-band top and 0.79 eV below the conduction-band bottom. That isn't among the levels above, since the state at a charge of 0 misses being stable by 0.31 eV where it comes nearest. In that state, with one unpaired electron and 58% of the atoms' spin on three S, it has 4 Hf at 2.67 to 2.82 Å and 3 S at 3.24 Å, where S had 4 Hf at 2.58 to 2.71 Å and 3 S at 3.26 Å.", "That near the conduction-band bottom, and at so high a charge, (−1/−3) may not lie in the gap at all, given the error of the correction for the cell's size.", "Cl₂ is taken as no richer than at 1000 K and 1 bar, and all else is at 0 K. With the Fermi level less than 0.10 eV above the valence-band top its energy is below zero, so it would form until it had pushed the Fermi level back.", "The level (−1/−3) lies inside r²SCAN's own conduction band, and would leave the gap if it moved with that edge to HSE06's. Only the nearest neighbours are listed, so longer bonds may be left out.", "The remaining notes are on the crystal's structure and ground state.", "The crystal lies 8 meV per atom above another structure of this formula, one from the Materials Project in space group P2_1/m."], "on_the_method": {"known_error": "Twenty donors' levels were 0.15 eV from measured ones on average, but the seven deeper than 0.1 eV were 0.4 off and the worst 1.4; formation energies were 0.5 eV off for Schottky and Frenkel pairs, nearly all in halides, and a like calculation of neutral oxygen vacancies was 0.8 eV off."}}, "run_times": {"this_property": ["Our DFT code, r²SCAN single point, 2 runs (8 atoms): 8 s (60 k-points) and 10 s (224 k-points) on 4 vCPUs (AMD EPYC).", "Our DFT code, r²SCAN single point with band energies, 2 runs (8 atoms, 60 k-points): 6 s (bands at 4 k-points) and 10 s (bands at 68 k-points) on 4 vCPUs (AMD EPYC).", "Our DFT code, HSE06 single point with band energies (8 atoms, 96 k-points, bands at 1 k-point): 47 s on 16 vCPUs (AMD EPYC).", "Our DFT code, r²SCAN single point with band energies (8 atoms, 140 k-points, bands at 4 k-points): 5 s on 4 vCPUs (AMD EPYC).", "Our DFT code, r²SCAN DFPT Γ-point phonons, permittivity and Born charges with their ground state (8 atoms, 140 k-points, 480-point k-mesh for the density and further k-points of its own for the field's response): 55 s on 16 vCPUs (AMD EPYC).", "pydefect, finite-size charge corrections, 22 runs: 2 to 4 s each on 4 vCPUs (AMD EPYC), summing to 62 s.", "Its runs, timed or not, include those on the perfect crystal, and any on an element, but not those behind its hull of competing phases."]}}